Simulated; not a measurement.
{"formula": "Cr2O3", "space_group": "R-3c", "property": "the elastic constants, and the bulk, shear and Young's moduli", "method": {"name": "small strains, starting from the crystal as relaxed in RPBE", "program": "our DFT code", "run_in": "RPBE", "as_run": ["Our DFT code strained the relaxed crystal, in RPBE."], "in_general": "The cell is strained slightly along each independent direction, its atoms are relaxed, and the elastic constants are read from the stresses, in the ground state's own method and magnetic order. The moduli are Hill's means for a dense polycrystal at 0 K. They say how a perfect crystal gives at first, and nothing of when it yields or breaks. Our DFT code, VASP or ABINIT gives the forces and stresses, and our own scripts fit the constants to them. Outside our DFT code they also relax the atoms, and they correct VASP's stress for its cutoff."}, "notes": ["Our DFT code strained the relaxed crystal, in RPBE."], "structure": {"cell": {"a": 4.999, "c": 13.893}, "sites": [["Cr", "12c", 0, 0, 0.1541], ["O", "18e", 0.3093, 0, 0.25]], "relaxed_in": "RPBE", "starting_structure": "a measured one from the Crystallography Open Database"}, "values": {"bulk_modulus_in_GPa": 192, "shear_modulus_in_GPa": 99, "Young's_modulus_in_GPa": 253}, "notes_on_the_results": {"notes": ["Elastic constants in GPa (atoms relaxed under strains of about 1%, x along a and y in the plane of a and b): C₁₁ = 297, C₁₂ = 117, C₁₃ = 149, C₃₃ = 304, C₄₄ = 133, C₁₄ = −23.0.", "A polycrystal, by Hill's mean: bulk modulus 192 GPa, shear modulus 98.6 GPa, Young's modulus 253 GPa, Poisson's ratio 0.28."]}, "run_times": {"this_calculation": ["Our DFT code, RPBE relaxation in a fixed cell for the elastic constants, 4 runs (10 atoms, 6×6×6 k-mesh, spin-polarised): from 19 s to 65 s (both of those: 4 steps) on 16 vCPUs (Intel Xeon), summing to 2.3 min.", "Our DFT code, RPBE relaxation in a fixed cell for the elastic constants (10 atoms, 6×6×6 k-mesh, spin-polarised, 1 step): 12 s on 4 vCPUs (Intel Xeon).", "Together these used 38 vCPU-minutes."]}}